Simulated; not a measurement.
{"formula": "SrMg2Pt3", "space_group": "P6/mmm", "property": "optical response and colour of a metal", "method": {"name": "r²SCAN", "program": "dft", "known_error": "In our tests on 21 metals, its reflectance near 633 nm missed the measured one by 4 percentage points in the median, but by 19 to 28 in copper, TiN and AuAl₂, and in an earlier test by 38 in VN."}, "notes": ["The spectrum is that of independent particles, without local fields or spin–orbit coupling. The free electrons' damping isn't calculated, but taken as 0.1 eV. The transitions between bands are smeared by 0.1 eV, and their lifetimes, which would smooth peaks and dips, are left out.", "A reflectance is a flat surface's at normal incidence, and the colour is that of its mirror reflection in daylight. They and ε are means over polarisations. The film is free-standing and has that mean ε, and the sunlight is AM1.5G. The sphere is far smaller than the wavelength, and a value for a range is a mean over photon energy.", "The lowest plasmon is taken as the first energy at which ε₁ rises through zero with an ε₂ under 2, or under 5 if that zero is sharp. The strongest peak of energy loss can lie far higher."], "values": {"unscreened_plasma_energy_of_free_electrons_eV": 5.39, "least_unscreened_plasma_energy_over_polarisations_eV": 4.37, "polarisation_of_plasmon_and_onset": "along c", "lowest_plasmon_eV": 2.26, "interband_onset_eV": null, "width_of_clear_window_above_plasmon_eV": 0.0, "reflectance_percent": {"450 nm": 50, "550 nm": 51, "633 nm": 70, "650 nm": 70}, "permittivity_at_633_nm": {"ε1": -9.3, "ε2": 16}, "interband_ε2": {"0.5 eV": 21, "0.75 eV": 25, "1 eV": 36, "1.25 eV": 21, "1.5 eV": 14, "2 eV": 14, "3 eV": 7.6, "5 eV": 4.7}, "plasmonic_quality_−ε1/ε2_at_633_nm": 0.59, "colour_CIELAB": {"L*": 80, "a*": 10, "b*": 6, "C*": 12}, "sunlight_absorbed_by_an_opaque_piece_percent": 34, "daylight_through_a_10_nm_film_percent": 36, "width_of_hyperbolic_range_eV": 0.0, "absorption_of_a_small_sphere_in_water_um2_per_um3": {"400 to 700 nm": 28, "700 to 1350 nm": 4.1}, "mean_interband_ε2_from_800_to_2500_nm": 24}, "structure": {"cell": {"a": 5.721, "c": 4.108}, "sites": [["Sr", "1a", 0, 0, 0], ["Mg", "2c", "1/3", "2/3", 0], ["Pt", "3g", 0.5, 0, 0.5]], "relaxed_in": "r²SCAN", "starting_structure": "a calculated one from the Alexandria database"}, "ground_state": {"method": "r²SCAN", "program": "dft", "energy_above_hull_meV_per_atom": 77, "magnetic_order": "none"}, "notes_on_the_results": {"notes": ["The free electrons' plasma energy is 5.39 eV (4.4 across c and 7.0 along c). The plasmon is given for light polarised along c, where the crystal conducts best. With the transitions between bands, the lowest plasmon lies at 2.26 eV, where that polarisation's ε₁ rises through zero and ε₂, with the free electrons' part, is 2.8. With such a loss a zero counts only if its width is under a fifth of its energy, and this one's width is 0.28 eV, which depends on the assumed damping. By axis, the lowest plasmons are: none under 8 eV (a zero at 0.66 eV is too damped) across c and 2.26 eV along c.", "Up to 8 eV, the mean ε₂ of the transitions between bands has a local peak of 35 at 1.0 eV. For light polarised along c, the ε₂ of the transitions between bands is already over 1 at 0.3 eV, the lowest energy that is looked at, so no onset is given. It is over 1 at the plasmon, so no clear window, in which it would stay under 1, opens there.", "At 633 nm, by axis, ε is −11 + 23i across c and −5.6 + 2.2i along c. Depending on the polarisation, it reflects 66% across c and 77% along c, a contrast of 11 points.", "Between 0.5 and 5 eV, a small sphere of it in water absorbs with its most prominent peak at 2.07 eV, where its cross-section for each volume is 39 μm² per μm³ and ε is −3.5 + 2.3i for the polarisation that absorbs most. By 5 eV that cross-section has risen further, to 78. The sphere's plasmon needs ε₁ near −3.5 and a small ε₂.", "From 2.26 eV to 3.19 eV, ε₁ is negative for one polarisation and positive for another, and that is the widest of several such stretches. But to count as hyperbolic it has to be larger in size than ε₂ in both, and no such range is 0.05 eV wide. Within that stretch it comes nearest at 2.44 eV, where ε is −8.6 + 11i across c and 2.9 + 5.0i along c."]}, "run_times": {"this_property": ["r²SCAN single point with independent-particle optics (6 atoms, 704 k-points, 99 bands, k·p interpolation between the k-points): 56 s on 4 vCPUs (AMD EPYC)."]}}